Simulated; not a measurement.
{"formula": "La3PTe2", "space_group": "P-3m1", "property": "electric field gradients and quadrupole couplings", "method": {"name": "r²SCAN+rVV10", "program": "dft", "known_error": "In our tests on 74 crystals, 83 quadrupole couplings of various elements lay typically 10% from the measured ones, and within 25% four times in five, though small ones can be far off."}, "notes": ["The gradients are for atoms at rest. Vzz is the tensor's principal value of largest size. A coupling is the size of eQVzz/h, for the isotope's tabulated quadrupole moment Q (Stone, IAEA, INDC(NDS)-0833, 2021). A site's number counts its element's sites in the structure's order.", "Spin–orbit coupling is left out, which can move the gradients at and beside Te. In our tests it moved some heavy elements' by next to nothing, and Bi's in Bi₂Se₃ by over half."], "caution": "Some of these results are doubtful; see the notes after them.", "structure": {"cell": {"a": 4.425, "c": 11.163}, "sites": [["La", "1a", 0, 0, 0], ["La", "2d", "1/3", "2/3", 0.3596], ["P", "1b", 0, 0, 0.5], ["Te", "2d", "1/3", "2/3", 0.8252]], "relaxed_in": "r²SCAN+rVV10", "starting_structure": "a calculated one from the Open Quantum Materials Database"}, "values": {"sites": {"La1": {"Vzz_1e21_V_per_m2": -1.55, "asymmetry": 0.0, "Vzz_axis": "along c", "isotope": "139La", "quadrupole_coupling_size_MHz": 7.72, "highest_NQR_line_MHz": 1.65}, "La2": {"Vzz_1e21_V_per_m2": 1.72, "asymmetry": 0.0, "Vzz_axis": "along c", "isotope": "139La", "quadrupole_coupling_size_MHz": 8.54, "highest_NQR_line_MHz": 1.83}, "P": {"Vzz_1e21_V_per_m2": 0.34, "asymmetry": 0.0}, "Te": {"Vzz_1e21_V_per_m2": 1.33, "asymmetry": 0.0}}}, "ground_state": {"method": "r²SCAN+rVV10", "program": "dft", "energy_above_hull_meV_per_atom": 11, "magnetic_order": "none"}, "notes_on_the_results": {"notes": ["At P and Te, a coarser mesh of k-points may change the gradient by up to a quarter, or by 0.04 × 10²¹ V/m² where it is small.", "The remaining notes are on the crystal's structure and ground state.", "Another structure of this formula, one from Alexandria in space group C2/m, lies 10 meV per atom below the crystal."]}, "run_times": {"this_property": ["r²SCAN+rVV10 single point with electric field gradients, 2 runs (6 atoms): 9 s (1,125 k-points) and 14 s (2,888 k-points) on 16 vCPUs (AMD EPYC)."]}}